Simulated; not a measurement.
{"formula": "CuSb2Xe4F20", "space_group": "I-4", "property": "lattice thermal conductivity", "of": {"temperature_K": 600}, "method": {"name": "the phonons' Boltzmann equation with three-phonon, four-phonon and isotope scattering but none by spins, and wave-like tunnelling between branches, on forces from r²SCAN+rVV10", "program": "The DFT code, phono3py 4.13 and FourPhonon 1.3, with our own scripts for the force constants", "known_error": "In our tests near 300 K, some in PBEsol, crystals that were too anharmonic for this method or had imaginary modes came out at 0.3 to 4 times the measured value."}, "notes": ["The forces are those of the ferromagnetic state that was calculated, at 0 K. Heat that the spins carry is left out, and so is their scattering of phonons. That scattering would lower the lattice's part, above all where the spins are disordered. In our test at 300 K, MnF₂, MnO and MnTe, and NiO and Fe₂O₃ with a U, came out at 0.7 to 1.4 times their measured conductivities, but Cr₂O₃ at 3.4 times.", "An element's sites are numbered in the order in which the structure lists them.", "Wavevectors q are in the reciprocal axes of the conventional cell.", "The values leave out spin–orbit coupling.", "The remaining notes are on the crystal's structure and ground state.", "Without a U, the gap in r²SCAN+rVV10 of a compound with moments on an open d shell can be several times too narrow.", "r²SCAN+rVV10 can choose the wrong magnetic order, or give one to a crystal that really has none."], "caution": "Some of these results are doubtful; see the notes after them.", "values": {"conductivity_W_per_m_K": null}, "structure": {"cell": {"a": 10.731, "c": 8.249}, "sites": [["Cu", "2a", 0, 0, 0], ["Sb", "2b", 0, 0, 0.5], ["Sb", "2c", 0, 0.5, 0.25], ["Xe", "8g", 0.1553, 0.2727, 0.8675], ["F", "4e", 0, 0, 0.2676], ["F", "4f", 0, 0.5, 0.0196], ["F", "8g", 0.0265, 0.1757, 0.0161], ["F", "8g", 0.0512, 0.1683, 0.503], ["F", "8g", 0.1176, 0.6312, 0.2558], ["F", "8g", 0.1361, 0.768, 0.7755]], "relaxed_in": "r²SCAN+rVV10", "starting_structure": "a measured one from the Crystallography Open Database"}, "ground_state": {"method": "r²SCAN+rVV10", "program": "dft", "energy_above_hull_meV_per_atom": 0, "magnetic_order": "ferromagnetic", "kind_of_order_is_decided_in_this_method": false}, "notes_on_the_results": {"notes": ["The conductivity isn't settled, since at 600 K the calculated widths of its phonons are on average 59.1% of their frequencies, counting none as over 100%, and we trust this perturbation theory only up to 8%. Without four-phonon scattering, whose calculated rates are unsure once they are so high, the mean width would be 17.8%. The fitted force constants give no imaginary phonon.", "Much of the heat would pass by tunnelling between modes, which this method overestimates in a crystal of weakly bound layers, chains or molecules. The solution itself came to 1.11 W/(m K), as a mean over directions. That and the figures below may be far off, and count as no values. In our tests, crystals that were too anharmonic mostly came out at 0.4 to 0.9 times their measured conductivities, but CuI at 4 times. The force constants were fitted to the forces in 70 randomly displaced supercells, with Born charges found by perturbation theory with PBEsol+U, on the crystal as relaxed in that, with a U of 7 eV on Cu.", "By direction, the solution came to 1.25 W/(m K) in the plane of a and b, and 0.84 along c. The lowest isn't settled, since much of it is tunnelling between modes, which this method overestimates across weakly bound layers or chains. The middle principal value, 1.25, may be too high, since 99% of it is tunnelling between modes, which this method overestimates across weakly bound chains or molecules.", "The heat capacity is 2.24 MJ/(m³ K). In displacements as large as classical thermal motion's, the cubic forces are 25% of the harmonic ones. The strongest bonds set that figure, which says little of a loosely held atom. Over all the modes, most of which carry little heat, the phonons' widths are on average 59.1% of their frequencies, and would be 17.8% without four-phonon scattering. Four-phonon collisions make 68% of the scattering of those that carry the heat.", "Half of the heat is carried by phonons below 231 cm⁻¹, and nine tenths below 610, in a spectrum that reaches 669 and whose widest gap runs from 482 to 546. Half is carried by free paths of over 0.13 nm, in modes that hold 1.4% of the heat capacity. Half is carried by phonons that are faster than 1.0 km/s, and half by those that live longer than 0.15 ps. These medians follow whichever modes still carry the heat, so more scattering can raise them.", "By frequency, in steps of 100 cm⁻¹ from zero, the shares of the heat are 41, 6, 9, 3, 22, 6 and 13%. By branch, counted from the lowest at each wavevector, the first 6 carry 10, 14, 7, 1, 0 and 0%, and the other 75 together 68%.", "These are the 8 modes with the largest shares of the heat on this mesh of 250 wavevectors, each with its number of equivalent wavevectors, its frequency, speed and lifetime, and their joint share: branch 2 at q = (1/5, 0, 0), ×4, 10 cm⁻¹, 1.5 km/s, 0.89 ps, 5.5%; branch 1 at q = (0, 0, 1/5), ×2, 11 cm⁻¹, 1.2 km/s, 1.1 ps, 3.3%; branch 2 at q = (0, 0, 1/5), ×2, 11 cm⁻¹, 1.2 km/s, 1.1 ps, 3.3%; branch 3 at q = (0, 0, 1/5), ×2, 22 cm⁻¹, 1.9 km/s, 0.43 ps, 2.8%; branch 65 at q = (1/5, 0, 1/5), ×8, 466 cm⁻¹, 2.5 km/s, 0.13 ps, 2.6%; branch 65 at q = (1/5, 1/5, 1/5), ×8, 469 cm⁻¹, 1.9 km/s, 0.22 ps, 2.5%; branch 3 at q = (1/5, 0, 0), ×4, 13 cm⁻¹, 1.9 km/s, 0.25 ps, 2.5%; branch 2 at q = (1/5, 1/5, 0), ×4, 11 cm⁻¹, 1.2 km/s, 0.55 ps, 1.8%. The modes nearest Γ also stand for the longer waves that the mesh misses, so their shares, and those of the lowest frequencies, depend on the mesh. The four-phonon rates are sampled at random, so the lifetime and share of a mode that is scattered mostly that way can be far off.", "It would be 5% higher without four-phonon scattering, the same with one isotope of each element, and the same by relaxation times. Tunnelling between modes gives 99% of it, or 1.1 W/(m K), which is left out of the shares of the heat above. In grains of 100 nm, whose walls scatter every phonon, it is 1.11 W/(m K), or 100% as much. That includes 1.1 W/(m K) of tunnelling, which was calculated again with the walls' scattering added to the modes' widths. Of the heat in those grains, tunnelling aside, half is carried below 233 cm⁻¹ and nine tenths below 610, and the lowest three branches carry 31%. Tunnelling isn't calculated again for the mean values without four-phonon scattering and with one isotope of each element, but is held at 1.1 W/(m K).", "By the fitted force constants, the lowest optical mode at Γ is 28 cm⁻¹, with 57% of its kinetic energy on F (25% on F5 and 22% on F2), 29% on Sb (23% on Sb2) and 12% on Xe; and the lowest mode of the waves that double the cell, at q = (1/2, 1/2, 0), is 16 cm⁻¹, with 47% of its kinetic energy on F (17% on F5 and 12% on F2), 28% on Xe and 24% on Sb (22% on Sb2). Under 40 cm⁻¹ the fit can be off by tens of cm⁻¹, and can hide a weak instability. A mode can be low because its atoms are heavy, so these shares needn't show which atom is held most loosely.", "At 600 K its phonons are strongly damped. Heat then also shifts their frequencies, which is left out, and can change the value by a third or more.", "A separate calculation of its harmonic spectrum, by frozen waves, found no imaginary mode at its own wavevectors.", "The remaining notes are on the crystal's structure and ground state.", "Its volume ends 7% smaller than in the measured structure from which it began. The calculation leaves out thermal and zero-point expansion.", "The magnetic order is undecided, since the lowest states are too close to rank with confidence. The spins lie 8.2 Å or more apart and hardly couple, so they would be paramagnetic at all but the lowest temperatures."]}, "run_times": {"this_property": ["Drawing of randomly displaced supercells: 4 s on 4 vCPUs (AMD EPYC).", "r²SCAN+rVV10 single point, 74 runs (spin-polarised): from 18 s (81 atoms, 4 k-points) to 3.8 min (135 atoms, 12 k-points) on 16 vCPUs, summing to 77 min.", "PBEsol+U single point, 2 runs (27 atoms, 3×3×3 k-mesh, spin-polarised): 22 to 25 s each on 4 vCPUs (AMD EPYC).", "PBEsol+U search for the lowest filling of the orbitals (27 atoms, 2×2×2 k-mesh, spin-polarised, light settings): 59 s on 4 vCPUs (AMD EPYC).", "PBEsol+U relaxation, 2 runs (27 atoms, spin-polarised): 31 s (96 k-points, 2 steps) and 40 s (3×3×3 k-mesh, 11 steps) on 16 vCPUs (AMD EPYC).", "PBEsol+U single point with band energies, 2 runs (27 atoms, 96 k-points, spin-polarised): 41 s (bands at 34 k-points) and 44 s (bands at 28 k-points) on 16 vCPUs (AMD EPYC).", "PBEsol+U DFPT permittivity and Born charges with their ground state (27 atoms, 32 k-points, further k-points of its own for the field's response, spin-polarised): 57 s on 16 vCPUs (AMD EPYC).", "phono3py and FourPhonon, phonon Boltzmann transport with three-phonon scattering and randomly sampled four-phonon processes, after a fit of force constants to given forces (27 atoms, 250 three-phonon q-points): 7.5 min on 16 vCPUs (AMD EPYC).", "Together these used 24 vCPU-hours."]}}